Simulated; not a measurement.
{"formula": "HgCdTe2", "space_group": "P-4m2", "property": "Seebeck coefficient against doping and temperature", "of": {"carriers": "electrons"}, "method": {"name": "Boltzmann equation at a constant relaxation time, on HSE06's bands with spin–orbit coupling, as our own script fitted them to its levels and r²SCAN's", "program": "The DFT code and BoltzTraP2 26.3.1", "known_error": "In our tests on five undoped semimetals at 300 K, it had the wrong sign in two, and missed the measured coefficients by 8 to 79 μV/K, while it gave another, Fe₂VAl, a false gap of about 1 eV. In later tests with the DFT code on ScAs and WSi₂, whose bands overlap by over 1 eV, it had the right signs, and missed their small coefficients by up to 7 μV/K. In our tests on 16 doped crystals with gaps under 1 eV in r²SCAN, it missed 66 measured coefficients by 20 μV/K in the median, and nine in ten by under 70."}, "notes": ["BoltzTraP2 interpolated the bands from 119 k-points that symmetry leaves distinct, and misses further points near the edges by about 1 meV.", "The undoped values hang on the gap, and the coefficient above all on the assumption that electrons and holes have the same relaxation time. At 300 and 600 K they hold only for a perfect crystal, since a real one's defects can outnumber so few carriers. At 300 K the coefficient can be tens of μV/K off, since the sums count no state over 18 kT from the Fermi level.", "Each mass is that of one parabolic band with as many electrons and the same conductivity or Seebeck coefficient. Those are of the electrons alone, and count the undoped crystal's own among them.", "The values without an axis are for grains of all orientations side by side.", "While one sign of carrier conducts, the coefficient depends on how the relaxation time changes with energy, and not on its length. The second set of values has scattering in proportion to the density of states, which in doped crystals missed measurements by more, nearly always falling short, and sometimes had the wrong sign.", "The highest power factor is sought among the dopings of 10¹⁷ to 10²¹ per cm³ that give the coefficient the carriers' own sign, and leave the Fermi level within 0.5 eV of the gap.", "Doping only moves the Fermi level in the static crystal's bands, which is crude at 10²¹ per cm³. Phonon drag and polarons are left out, and whether the crystal can be so doped or so heated isn't calculated.", "The remaining notes are on the crystal's structure and ground state.", "The ground state's two gaps alone don't show whether spin–orbit coupling has inverted the bands.", "With spin–orbit coupling a gap in r²SCAN+rVV10 is usually too narrow, unless the bands are inverted, so it needn't be nearer the real one than the gap without."], "caution": "Some of these results are doubtful; see the notes after them.", "structure": {"cell": {"a": 4.615, "c": 6.511}, "sites": [["Hg", "1a", 0, 0, 0], ["Cd", "1c", 0.5, 0.5, 0.5], ["Te", "2g", 0, 0.5, 0.2511]], "relaxed_in": "r²SCAN+rVV10", "starting_structure": "an ordered model of a disordered alloy, made by putting other elements into a structure from the Materials Project or the Crystallography Open Database and relaxing it with the learned potential PET-OMat"}, "values": {"net_doping_per_cm3": [1e+18, 1e+19, 1e+20, 1e+21], "seebeck_coefficient_microvolt_per_K": {"300 K": [-126, -42, null, null], "600 K": [-210, -83, null, null], "900 K": [-222, -122, null, null]}, "seebeck_coefficient_with_scattering_by_density_of_states_microvolt_per_K": {"300 K": [-73, -7, null, null], "600 K": [-140, -22, null, null], "900 K": [-172, -45, null, null]}, "seebeck_coefficient_by_axis_microvolt_per_K": {"a": {"300 K": [-125, -42, null, null], "600 K": [-210, -83, null, null], "900 K": [-222, -122, null, null]}, "c": {"300 K": [-126, -42, null, null], "600 K": [-211, -83, null, null], "900 K": [-222, -122, null, null]}}, "conductivity_over_relaxation_time_1e18_per_ohm_m_s": {"300 K": [0.48, 3.1, null, null], "600 K": [0.42, 3.0, null, null], "900 K": [0.47, 2.8, null, null]}, "conductivity_over_relaxation_time_by_axis_1e18_per_ohm_m_s": {"a": {"300 K": [0.49, 3.2, null, null], "600 K": [0.42, 3.0, null, null], "900 K": [0.48, 2.8, null, null]}, "c": {"300 K": [0.47, 3.1, null, null], "600 K": [0.41, 2.9, null, null], "900 K": [0.46, 2.7, null, null]}}, "undoped_seebeck_coefficient_microvolt_per_K": {"300 K": -589, "600 K": -286, "900 K": -187}, "undoped_seebeck_coefficient_with_scattering_by_density_of_states_microvolt_per_K": {"300 K": -720, "600 K": -345, "900 K": -225}, "undoped_seebeck_coefficient_by_axis_microvolt_per_K": {"a": {"300 K": -590, "600 K": -286, "900 K": -188}, "c": {"300 K": -586, "600 K": -284, "900 K": -186}}, "undoped_conductivity_over_relaxation_time_1e18_per_ohm_m_s": {"300 K": 0.00019, "600 K": 0.038, "900 K": 0.27}, "undoped_conductivity_over_relaxation_time_by_axis_1e18_per_ohm_m_s": {"a": {"300 K": 0.0002, "600 K": 0.039, "900 K": 0.27}, "c": {"300 K": 0.00019, "600 K": 0.037, "900 K": 0.26}}, "undoped_carriers_of_each_sign_per_cm3": {"300 K": 310000000000000.0, "600 K": 7.6e+16, "900 K": 6.4e+17}, "fermi_level_above_the_conduction_band_bottom_eV": {"300 K": [0.07, 0.26, null, null], "600 K": [0.03, 0.24, null, null], "900 K": [-0.01, 0.22, null, null]}, "conductivity_mass_in_electron_masses": {"300 K": [0.058, 0.09, null, null], "600 K": [0.067, 0.094, null, null], "900 K": [0.08, 0.1, null, null]}, "seebeck_mass_in_electron_masses": {"300 K": [0.048, 0.065, null, null], "600 K": [0.053, 0.067, null, null], "900 K": [0.06, 0.071, null, null]}, "highest_power_factor_over_relaxation_time_1e10_W_per_m_K2_s": {"300 K": 0.77, "600 K": 2.2, "900 K": 4.1}, "doping_at_that_power_factor_per_cm3": {"300 K": 8e+17, "600 K": 4e+18, "900 K": 1e+19}, "seebeck_coefficient_at_that_power_factor_microvolt_per_K": {"300 K": -137, "600 K": -125, "900 K": -113}, "gap_of_these_bands_eV": 0.45}, "ground_state": {"method": "r²SCAN+rVV10", "program": "dft", "energy_above_hull_meV_per_atom": 5, "magnetic_order": "none"}, "notes_on_the_results": {"notes": ["The bands are r²SCAN's, corrected by a fit to HSE06's own levels at 58 k-points. Near the edges the fit misses a point that is left out of it by about 5 meV, on average.", "The bands have a gap of 0.45 eV, against a gap of 0.09 eV in r²SCAN with spin–orbit coupling.", "Within 0.3 eV of their bottom, the conduction bands have minima at Γ (one valley).", "The undoped crystal's own electrons and holes change the coefficient by 10 μV/K or more up to 10¹⁸ per cm³ at 900 K, and the second set's often at heavier doping and lower temperature too. Those values hang on the gap, and on giving electrons and holes the same relaxation time.", "A null Seebeck coefficient at one doping is where the Fermi level would lie over 0.5 eV beyond the gap, which wasn't calculated.", "The remaining notes are on the crystal's structure and ground state.", "In r²SCAN+rVV10, a gap as narrow as this crystal's is often half the real one, or less."]}, "run_times": {"this_property": ["r²SCAN single point, 2 runs (4 atoms): 6 s (64 k-points) and 9 s (256 k-points) on 4 vCPUs (AMD EPYC).", "r²SCAN single point with band energies, 3 runs (4 atoms, 150 k-points): from 7 s (bands at 3 k-points) to 12 s (bands at 90 k-points) on 4 vCPUs (AMD EPYC), summing to 27 s.", "r²SCAN+SOC single point with band energies, 6 runs (4 atoms, 150 k-points): from 16 s (bands at 4 k-points) to 28 s (bands at 39 k-points) on 4 vCPUs, summing to 2.0 min.", "r²SCAN+SOC single point with band energies (4 atoms, 150 k-points, bands at 64 k-points): 13 s on 16 vCPUs (AMD EPYC).", "Gaussian-process model of a hybrid's correction to the bands, 3 runs: 1 to 2 s each on 4 vCPUs (AMD EPYC), summing to 4 s.", "HSE06+SOC single point with band energies, 2 runs (4 atoms, 32 k-points, light settings): 72 s (bands at 20 k-points) and 73 s (bands at 28 k-points) on 16 vCPUs (AMD EPYC).", "BoltzTraP2, band interpolation and Boltzmann transport (4 atoms, 8 bands, 119 irreducible k-points): 9 s on 4 vCPUs (AMD EPYC).", "BoltzTraP2, band interpolation and search for valleys (4 atoms, 8 bands, 119 irreducible k-points): 8 s on 4 vCPUs (AMD EPYC).", "Together these used 54 vCPU-minutes."]}}